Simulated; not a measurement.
{"formula": "C", "space_group": "P6/mmm", "property": "orbital make-up of the electronic states", "method": {"name": "r²SCAN+rVV10, with Löwdin's projections of the states", "program": "our DFT code", "known_error": "In our tests on 61 crystals, our DFT code and VASP agreed within 0.05 eV on a centre and 1 point on a share nine times in ten, but another choice of orbitals often changes a share by 10 to 60% of itself, and typically moves a centre by 0.1 eV, or by 0.3 for an early metal's d and 0.7 for a metal's p."}, "notes": ["Our DFT code projects the states on free atoms' orbitals, made orthogonal by Löwdin's method, and our own script averages over energy, so counts and shares are approximate.", "A shell's centre is the mean energy of the middle 80% of its filled states, over all its element's atoms, and its marks are the means around their 10% and 90% points. Its count includes its share of the bonds, so a formally empty shell has one too.", "Energies are from the Fermi level, and states are counted down to −17 eV. A shell may have gaps between its marks, so its centre is a mean and needn't be a level. Weight in a distant band can pull a mark far out, and the centre too.", "Densities of states are of both spins, and are converged to about 5%, except beside narrow peaks and in dips. Those at the Fermi level are averaged over about 0.1 eV, so beside a steep edge they take in its tail.", "The rest of the states lies in shells that aren't named, such as most elements' outer s, or in no orbital, as between the atoms."], "caution": "The crystal's structure or ground state is in some doubt; see the notes after the results.", "values": {"filled_shells": {"C 2p": {"electrons_per_atom": 2.9, "centre_eV": -7.14, "lower_mark_eV": -13.3, "upper_mark_eV": -2.9}}, "states_at_the_fermi_level_per_eV_per_atom": 0.015, "mean_states_per_eV_per_atom_in_ranges_from_the_fermi_level": {"−1.5 to 0 eV": 0.041, "−0.3 to 0 eV": 0.015, "0 to 0.3 eV": 0.016, "0 to 1.5 eV": 0.066}, "shares_at_the_fermi_level_percent": {"C 2p": 99, "the rest": 1}, "states_at_the_fermi_level_per_eV_per_atom_of_its_element": {"C 2p": 0.015}}, "structure": {"cell": {"a": 2.455, "c": 3.548}, "sites": [["C", "2c", "1/3", "2/3", 0]], "relaxed_in": "r²SCAN+rVV10", "starting_structure": "a calculated one from the Alexandria database"}, "ground_state": {"method": "r²SCAN+rVV10", "program": "our DFT code", "energy_above_hull_meV_per_atom": 12, "magnetic_order": "none"}, "notes_on_the_results": {"notes": ["Within 1.5 eV of the Fermi level the density of states, per eV and atom and averaged over about 0.1 eV, is highest (0.15) at the upper end of that range. Within 1.5 eV of the Fermi level it is lowest (0.015) at −0.20 eV.", "The remaining notes are on the crystal's structure and ground state.", "The crystal's relaxation moved far from the starting structure.", "Another structure of this formula, a measured one (COD 1200018) in space group R-3m, lies 11 meV per atom below the crystal."]}, "run_times": {"this_property": ["Our DFT code, r²SCAN+rVV10 single point with density of states (2 atoms, 2,560 k-points, 18,259-point k-mesh for the density of states): 5 s on 4 vCPUs (AMD EPYC)."]}}